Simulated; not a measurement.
{"formula": "K2Y4Sn2S11", "space_group": "P4/ncc", "property": "relaxed structure and formation energy", "method": {"name": "r²SCAN+rVV10", "program": "dft"}, "notes": ["A learned potential took the relaxation's first steps, and DFT finished it. No distortion of lower symmetry was looked for, except any that an order of spins or orbitals brings, so the crystal may be unstable against one.", "The values with spin–orbit coupling rest on a further run, with no atom moved. All the others leave it out.", "The hull is built from a list of measured and predicted phases of these elements, in the same method. Most of those were relaxed by a learned potential and then loosely by DFT, which in a few left the potential's cell as it was.", "In our tests the cohesive energies of 22 transition metals missed by 0.4 eV per atom on average, and a compound carries its elements' errors in proportion.", "A label such as K1 counts that element's sites, in the structure's order.", "Our list of phases has no other structure of this formula, so none was compared.", "The gap in r²SCAN+rVV10 is typically 20 to 30% too narrow, by our tests."], "values": {"formation_energy_eV_per_atom": -1.711, "energy_above_hull_meV_per_atom": 21, "cohesive_energy_eV_per_atom": 4.87, "band_gap_eV": 1.81, "gap_is_direct": true, "least_direct_gap_eV": 1.81, "density_g_per_cm3": 3.28, "volume_Å3_per_atom": 27.25, "magnetic_order": "none", "formation_energy_with_spin_orbit_eV_per_atom": -1.71, "band_gap_with_spin_orbit_eV": 1.8, "least_direct_gap_with_spin_orbit_eV": 1.8, "dimensions_of_bonding": 3, "is_polar": false, "nearest_neighbours_Å": {"Sn–S": 2.38, "Y–S": 2.68, "K–S": 3.34}, "neighbours": {"K1": "8 S (4 at 3.34 and 4 at 3.59 Å)", "K2": "9 S (4 at 3.38, 4 at 3.61 and 1 at 3.85 Å)", "Y": "6 S at 2.68 to 2.80 Å [YS₆ octahedron, angles 83 to 104°]", "Sn": "4 S (2 at 2.38 and 2 at 2.45 Å) [SnS₄ tetrahedron, angles 95 to 121°]", "S1 and S3": "4 Y at 2.68 to 2.80 Å and 1 K at 3.59 to 3.85 Å", "S2": "2 Sn at 2.45 Å (85° apart) and 2 K at 3.61 Å", "S4": "1 Sn at 2.38 Å, 1 Y at 2.68 Å and 2 K at 3.34 and 3.38 Å"}, "shortest_distances_of_other_pairs_Å": {"Sn–Sn": 3.32, "Y–Y": 3.87}, "lowest_mixture_of_other_formulas": [{"formula": "KYS2", "space_group": "R-3m", "share_of_atoms": 0.421, "formation_energy_eV_per_atom": -2.206, "structure_is_from": "the Materials Project"}, {"formula": "SnS2", "space_group": "P-3m1", "share_of_atoms": 0.316, "formation_energy_eV_per_atom": -0.521, "structure_is_from": "the Materials Project"}, {"formula": "Y2S3", "space_group": "Pnma", "share_of_atoms": 0.263, "formation_energy_eV_per_atom": -2.427, "structure_is_from": "the Materials Project"}], "energy_above_that_mixture_meV_per_atom": 21}, "structure": {"origin_choice": 2, "cell": {"a": 8.599, "c": 28.007}, "sites": [["K", "4c", 0.25, 0.25, 0.1261], ["K", "4c", 0.25, 0.25, 0.3038], ["Y", "16g", 0.0514, 0.644, 0.0549], ["Sn", "8e", 0.75, 0.25, 0.1907], ["S", "4c", 0.25, 0.25, 0.4413], ["S", "8f", 0.1015, 0.8985, 0.25], ["S", "16g", 0.0573, 0.6461, 0.9547], ["S", "16g", 0.0727, 0.5878, 0.1487]], "relaxed_in": "r²SCAN+rVV10", "before_relaxation": {"source": "a calculated one from the Materials Project", "space_group": "P4/ncc", "origin_choice": 2, "cell": {"a": 8.7, "c": 28.336}, "sites": [["K", "4c", 0.25, 0.25, 0.1274], ["K", "4c", 0.25, 0.25, 0.3039], ["Y", "16g", 0.0512, 0.6436, 0.0545], ["Sn", "8e", 0.75, 0.25, 0.1906], ["S", "4c", 0.25, 0.25, 0.4415], ["S", "8f", 0.1026, 0.8974, 0.25], ["S", "16g", 0.0599, 0.6447, 0.9551], ["S", "16g", 0.0743, 0.5891, 0.148]]}}, "notes_on_the_results": {"notes": ["Through its 6 S, Y shares edges with 6 Y, and corners with 3 Y (Y–S–Y 168 to 176°) and 1 Sn. Through its 4 S, Sn shares an edge with 1 Sn, and corners with 2 Y. That count leaves out K.", "The formation energy is relative to bcc K, hcp Y (ferromagnetic in r²SCAN+rVV10, unlike the real metal; the moments lower that metal by about 40 meV per Y atom), grey Sn and orthorhombic S₈.", "The Y₂S₃ in the mixture lies 10 meV per atom below a measured form, which is in space group P2_1/m (COD 4030479).", "The relaxed crystal is itself among the listed phases, one from the Materials Project, and the Materials Project or the COD lists a sample in its space group.", "No moments survive from a start with parallel spins.", "The band gap is direct, at Γ."], "on_the_method": {"known_error": "On compounds with a large volume per atom in our tests, it missed measured formation enthalpies by 0.06 eV per atom and volumes by 1.7% on average. Its competing phases and elements may have used any of our builds. Put on one zero, their energies agreed within 0.13 meV per atom in nine of ten, but about one magnetic run in fifty ended in another state."}}, "run_times": {"relaxation_and_ground_state": ["The learned potential PET-MAD, first guess at the structure, which DFT may not use (76 atoms): 14 s on 4 vCPUs (AMD EPYC).", "r²SCAN+rVV10 single point, 3 runs (76 atoms): from 22 s (9 k-points) to 56 s (9 k-points, spin-polarised) on 16 vCPUs (Intel Xeon), summing to 1.8 min.", "r²SCAN+rVV10 relaxation (76 atoms, 9 k-points, 7 steps): 52 s on 16 vCPUs (Intel Xeon).", "r²SCAN+rVV10 single point with band energies, 2 runs (76 atoms, 9 k-points): 43 s (bands at 6 k-points) and 63 s (bands at 17 k-points) on 16 vCPUs (Intel Xeon).", "r²SCAN+rVV10+SOC single point with band energies, 2 runs (76 atoms, 9 k-points, bands at 8 k-points): 2.2 to 3.8 min each on 16 vCPUs (Intel Xeon).", "Together these used 2.8 vCPU-hours."]}}